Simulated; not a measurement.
{"series": "CO* → C* + O* on NiSi₂(111)", "what_changes": "the layer that covers the face", "about": "These values are gathered from the members' own records, and the series may have further members that aren't given here. A pair of members is compared in the methods that have both. The methods disagree on it if two put it in opposite orders, each by more than any stated margin, and it's otherwise too close to tell if one is within that margin. Signs are counted likewise. A percentage is null where the mean size is within the margin. Agreement between methods doesn't show that they're right.", "quantities": [{"quantity": "the top above the free molecule, in eV", "methods_and_checks": ["Plane-wave PAW DFT. rev-vdW-DF2 made the structures and vibrations, from starts that learned potentials proposed, and r²SCAN+rVV10, optB88-vdW and RPBE are single points on those structures. optB88-vdW is close kin to rev-vdW-DF2, so their agreement shows little. RPBE has no dispersion, so it binds large fragments too weakly, to the slab and to each other. A star marks what is adsorbed. Energies are electronic, with no zero-point energy unless they say so. PET-MAD ran with D3 dispersion. A covered cell keeps its whole layer, and no barrier to getting through that is counted. Against 15 barriers of small molecules on Ru, Rh, Ir and NiAl, derived from measurements (three are those of functionals that match molecular beams, one of them RPBE), the mean absolute error was 0.41 eV (46% of the mean size) in rev-vdW-DF2, 0.50 (55%) in r²SCAN+rVV10, 0.35 (39%) in optB88-vdW and 0.16 (18%) in RPBE. On average rev-vdW-DF2 put the 7 from the gas 0.56 eV (77%) too low, the 5 splittings on the surface 0.29 eV (31%) too low and the 3 recombinations 0.28 eV (22%) too high. In rev-vdW-DF2, 29 differences between them of over 0.2 eV (0.87 on average) were 58% off, and 86% had the right sign. So rev-vdW-DF2 missed our pass mark (0.2 eV and 25%, with differences under 50% off and 85% right in sign). RPBE met it. Trends between faces are barely tested. No measured case had a halogen, a precursor or a large ligand, or was on Mo or a silicide. That check is of clean faces. Among spectators only two values were checked, water's binding among O on Ru and CO's barrier to burning among O on Rh (with 0.44 of a layer, against the measured 0.5), and the mean absolute error was 0.18 eV (20% of the mean size) in rev-vdW-DF2, 0.33 (37%) in r²SCAN+rVV10, 0.18 (21%) in optB88-vdW and 0.27 (30%) in RPBE. These are too few for a pass."], "members": [{"member": "none", "rev-vdW-DF2": 1.26, "r²SCAN+rVV10": 1.44, "optB88-vdW": 1.16, "RPBE": 1.77}, {"member": "CO*, 9 in the cell, or 7.8 a nm²", "note": "Its own record lists doubts. ", "r²SCAN+rVV10": 1.0, "optB88-vdW": 0.79, "RPBE": 1.79}, {"member": "Si*, 18 in the cell, or 15.6 a nm²", "note": "Its own record lists doubts.", "rev-vdW-DF2": 0.72, "r²SCAN+rVV10": 0.77, "optB88-vdW": 0.66, "RPBE": 1.65}]}]}